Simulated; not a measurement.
{"film": "amorphous Ga–Zn oxide (Ga:Zn = 2:1)", "defect": "one added Cl", "series": "Added Cl atoms in amorphous Ga–Zn oxide (Ga:Zn = 2:1), from site to site", "method": "Plane-wave PAW DFT in our DFT code, at the one k-point (¼, ¼, ¼) and at the film's own fixed lattice. r²SCAN found the structures, with the middle of a smooth cutoff at 330 eV in the searches and then at 540 eV. HSE06, DD-PBE0 and HISS are single points at those structures, at 510 eV. DD-PBE0 has 1/ε∞ = 0.313 of exact exchange, by the film's calculated ε∞, and HISS is a double range-separated hybrid. An even number of electrons was relaxed without spin, and then tested for a lower magnetic state in r²SCAN, but not in the hybrids. \"HSE06, relaxed\" is no single point, but has each structure converged again in HSE06. At each charge DFT relaxed starting structures about the site. Where a first round of those gave a form of the wanted sort, with an even number of electrons, a learned potential proposed more. The lowest form of that sort was taken, which needn't be the lowest in the cell. Where hops were searched, it then settled, step by step, into any lower minimum that it reaches with its charge kept, either over less than 0.2 eV or, if that minimum is no hop away, by a way no higher than its lowest hop. The film wasn't annealed about it. Only the ion Cl⁻ was searched, between the film's atoms or in the place of an O that it pushes out. The first starts lay within about 3.5 Å of the chosen O, and were followed wherever they relaxed to. A formation energy has the Fermi level at the same method's conduction edge, counts Cl from ½Cl₂ at rest, and has Kumagai and Oba's correction for a charge's images. The edges are from a 2×2×2 mesh through Γ. Electrons that spread over more than a quarter of the atoms are the band's, and give no value. Atoms' charges and spins, lengths and harmonic wavenumbers are r²SCAN's, the last with all but the defect's own atoms held. A free energy adds the ideal gases, those atoms' modes and an O₂'s spin states, less the chosen O's three modes for each O of the film that those atoms include or replace, and no other change in the film's vibrations or edges. To see whether the glass itself had relaxed, each of r²SCAN's forms was undone and relaxed, which can miss a gain. A form one hop away wasn't, and may include one. It's the end of a hop that was recorded, and others may end lower. In, Ga and Zn count as bonded to O, F or N within 2.65, 2.35 and 2.5 Å, and to Cl within 0.35 more. Two anions are bonded within 2.1 Å, or 2.3 with Cl. A metal's count of O leaves out an added O₂. Its bond to O is broken or made if it passes that length by 0.15 Å on both sides. Coordinates are in Å from the middle of the defect's anions, or from the O that has most of a lone hole, as are a form's distances to the chosen site and to other forms. The film's change leaves out any atom that is added or taken out, with its bonds.", "film's_making": "The film is modelled by 8 cubic, periodic and stoichiometric cells of 168 atoms, with no surface and no hydrogen of their own. A learned potential cooled each from a melt, at 10 K/ps from 1,900 to 700 K, at no pressure. r²SCAN relaxed the cells to zero pressure, though a cube keeps a shear stress of about 1 GPa, and aged them: it put a vacancy (neutral, and +2) or a proton at each O, or a hydride beside each metal atom, relaxed, undid that and relaxed again, and kept any form that was over 0.04 eV lower with no O–O or metal–metal bond. A wider search can still find lower ones. A sputtered or ALD film isn't made so, and its structure may differ.", "known_errors": "At 30 sites of ten such defects in three compositions, r²SCAN's search was repeated with up to twice the starts and other random shakes. Of their 55 forms, 51 kept their energy within 0.05 eV. The other four differed by 0.3 to 0.5 eV (20 to 35% of r²SCAN's mean gap), two each way, so a search can miss a lower form. In cells four times as large, relaxed again in r²SCAN at the lower cutoff and with no new search, 55 formation energies moved by 0.13 eV, and 39 levels by 0.12 (root mean squares; both about 9% of that gap). Those of charged added O, of two holes and of two trapped electrons moved by up to 0.5. At the same structures, 16 r²SCAN levels differed in VASP by 0.04 eV, and 47 formation energies by 0.08 (root mean squares; 3 and 6% of that gap).", "lab_check": "No energy or level of this defect in an amorphous film was compared with a measurement, so those and their trends with composition are unchecked. In crystals, the enthalpies of making ZnCl₂, GaCl₃ and InCl₃ from their metals' oxides and Cl₂, with O₂ given off, were compared with measured ones, at 298 K and with r²SCAN's harmonic modes. HSE06's were 0.06 eV off for each Cl (a root mean square; 25% of these small enthalpies), within our bar of 0.2 eV, r²SCAN's 28%, DD-PBE0's 24% and HISS's 9%. HSE06's changes between metals were off by 12% of the measured changes, within our bar of 50%. None has dispersion, which would lower these open crystals, so errors may cancel there. HSE06's gap of amorphous InGaZnO₄ is 21% under measured ones, and DD-PBE0's and HISS's are 8 to 9% over.", "cell": {"atoms": "Ga48 Zn24 O96", "side_Å": 12.69, "film's_density_g/cm³": 5.08}, "site": "cell 3, site 93, an O that was chosen at random, apart from its cell's others", "cell's_gap_eV": {"r²SCAN": 1.63, "HSE06": 2.83, "DD-PBE0": 4.18, "HISS": 3.8, "HSE06, relaxed": 2.89}, "calculated_static_permittivity_in_the_correction": 10.4, "charges": [{"charge": "−1", "starting_structures": "54", "it_is": "a chloride ion", "its_anions": [{"atom": "Cl", "its_metals_(and_how_many_O_each_has)": "Ga at 2.29 Å (3 O), Ga at 2.60 Å (5 O)", "Bader_charge_e": -0.64}], "from_the_chosen_site_Å": 3.09, "film's_change": {"furthest_move": "O by 3.18 Å", "move_over_0.5_Å": "4 O and 2 Ga", "bonds_broken": "3 Ga–O and 3 Zn–O", "bonds_made": "5 Ga–O and 1 Zn–O"}, "atoms_within_3.5_Å_xyz": "Cl 0.00 0.00 0.00; Ga -1.43 1.78 -0.21; Ga 0.89 0.10 2.44; Ga -1.72 -2.23 -0.11; O 0.46 0.06 -2.87; Ga 2.02 0.57 -2.06; O -0.95 -0.29 2.94; O -2.86 -0.89 -0.79; O 0.14 1.90 2.50; O 1.68 -1.66 2.16; O -2.75 1.35 0.98; O 2.64 0.83 1.72; O -0.56 -3.02 -1.20; O 2.89 -0.93 -1.45; O 2.50 2.01 -1.07; O -1.83 2.09 -1.95; O -0.78 3.26 0.55; O -1.64 -2.57 1.70", "its_own_atoms'_wavenumbers_cm⁻¹": [257, 208, 156], "formation_energy_eV": {"r²SCAN": -1.02, "HSE06": -0.96, "DD-PBE0": -1.66, "HISS": -1.59, "HSE06, relaxed": -0.98}, "of_which_the_images'_correction_in_r²SCAN_eV": 0.16, "to_add_for_a_free_energy_eV": {"against": "1 bar of Cl₂"}}], "note_on_the_runs": "A run of rough relaxations has up to four, with the time of all and the steps of the longest.", "run_times": ["rough r²SCAN relaxations of a search, in our DFT code, 18 runs (168 to 169 atoms): 66 to 2,495 s each on 4 vCPUs (AMD EPYC, Intel Xeon).", "relaxations with a learned potential, and not DFT (169 atoms): 9 s on one shared H100.", "r²SCAN relaxation and single point, in our DFT code, 3 runs (168 to 169 atoms): 304 to 594 s each on 8 vCPUs (Intel Xeon).", "single points in HSE06, DD-PBE0, HISS, with the search for lower states, in our DFT code, 2 runs (168 to 169 atoms): 39 to 50 s each on one H100.", "HSE06 relaxation and single point, in our DFT code, 2 runs (168 to 169 atoms): 20 to 21 s each on one H100.", "r²SCAN force constants by finite differences, in our DFT code, 2 runs (168 to 169 atoms): 182 to 186 s each on 8 vCPUs (AMD EPYC).", "the molecule Cl₂ in each method, with its modes, in our DFT code (2 atoms): 270 s on 8 vCPUs (Intel Xeon).", "single points in r²SCAN, HSE06, DD-PBE0, HISS, with the search for lower states, in our DFT code (168 atoms): 125 s on one H100.", "single points in HSE06, with the search for lower states, in our DFT code (168 atoms): 35 s on one H100."]}